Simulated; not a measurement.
{"step": "W(OH)Cl4* + H* → WCl4* + H2O*", "face": "tetragonal WSi₂(112)", "about": "Part of a network of reactions for the thermal atomic layer deposition of WSi2 on itself. The slab was cut from the crystal at rev-vdW-DF2's lattice (a = 3.226, c = 7.858 Å), and is 8.4 Å thick, with its lowest 57% of atoms held and Si outermost. In rev-vdW-DF2 it had the lowest surface energy of 19 endings of 9 low-index faces that aren't polar, each in its smallest cell, at chemical potentials midway between those of the film's equilibria with its two neighbouring solids. In rev-vdW-DF2's tests of this slab with Cl, CO and an adatom, a finer k-mesh than the energies' moved an energy of adsorption by up to 0.005 eV (0.3%), a wider cell (where the site was the same) by 0.04 eV (2.4%), and more held layers by 0.09 eV (5.5%), where the percentages are of those energies' mean size. Its outer atoms shift off their symmetric places, in patterns that lie within 0.02 eV a cell of one another. The film is taken to be this form of the crystal, though it may grow in another, or be amorphous.", "method": "Plane-wave PAW DFT in our DFT code. rev-vdW-DF2 made the structures and vibrations, from starts that learned potentials proposed, and r²SCAN+rVV10, optB88-vdW and RPBE are single points on those structures. optB88-vdW is close kin to rev-vdW-DF2, so their agreement shows little, and RPBE has no dispersion, so it binds large fragments too weakly. A star marks what is adsorbed. Each fragment is alone in its cell on a clean face, where a film that grows is crowded and rough. Energies are electronic, with no zero-point energy unless they say so. The slab is W24Si60, with its lowest 48 atoms held, in a cell of 1.24 nm² by 27.5 Å, with a dipole correction. Its k-mesh is 2×2 shifted for structures and 3×3 for energies, which are extrapolated from a Gaussian smearing of 0.2 eV. Each energy had a search for lower electronic states. rev-vdW-DF2's also tested for a magnet, and the other methods have spin only where it found one. Wavenumbers are with the slab held still, so by the reduced mass the stretch of a bond to one of its atoms is too low, by up to about half where that atom is much the lighter. Reactants and products are each at their lowest found, and apart, from runs that aren't among those timed here. Atoms count as bonded within 1.22 times the sum of their covalent radii plus 0.1 Å, and hollows of different stacking aren't told apart.", "search": "The learned potential PET-MAD began 36 scans and 80 guesses with the bonds half made, and refined the lowest, which it also tried at 24 other places. Another learned potential climbed from 32 copies of the lowest tops. DFT tried 3 of the lowest paths, and a lower one may exist. Moves between sites and conformers are taken to be faster than the step. One calculator jumped between all these structures, which is the likely cause of any warning on its trajectory's energy.", "known_errors": ["Against 15 barriers of small molecules on Ru, Rh, Ir and NiAl, derived from measurements (three are those of functionals that match molecular beams, one of them RPBE), the mean absolute error was 0.41 eV (46% of the mean size) in rev-vdW-DF2, 0.50 (55%) in r²SCAN+rVV10, 0.35 (39%) in optB88-vdW and 0.16 (18%) in RPBE. On average rev-vdW-DF2 put the 7 from the gas 0.56 eV (77%) too low, the 5 splittings on the surface 0.29 eV (31%) too low and the 3 recombinations 0.28 eV (22%) too high. In rev-vdW-DF2, 29 differences between them of over 0.2 eV (0.87 on average) were 58% off, and 86% had the right sign. So rev-vdW-DF2 missed our pass mark (0.2 eV and 25%, with differences under 50% off and 85% right in sign). RPBE met it. Trends between faces are barely tested. No measured case had a halogen, a precursor or a large ligand, or was on Mo or a silicide.", "In all 26 whole reactions that were checked against tabulated enthalpies (of metal halides, carbonyls and RuO₄), all four methods put the way from the gaseous precursor to the film too far uphill, by a mean 1.6 to 1.9 eV a molecule (47% to 57% of the mean size). Their spread doesn't show this error, and how it's shared among the steps is unknown.", "A random 162 steps were searched again on PET-MAD alone, about three times as hard and from another seed. In rev-vdW-DF2 its top was over 0.1 eV lower (about 14% of a typical barrier) in 24, and that much higher in 11. Only 10 of the lower ones were converged saddles that lead to the products, and those were at most 0.5 eV lower.", "As a test of the program alone, VASP made r²SCAN+rVV10 single points on the same structures for 1099 steps of smaller fragments without spin. Its barriers differed from our DFT code's by a mean 0.004 eV (0.6% of their mean size), and by at most 0.03."], "outcome": "On the lowest proposed path DFT couldn't converge this step's saddle, so the barrier is only an estimate, which may be too high or too low. The top is no stationary point: DFT relaxed it with its reacting coordinates held where PET-MAD's path was highest, and with springs on any other bond within the adsorbate that was about to part. Its distances from the slab were held too, as a first relaxation slid away from that point or was otherwise unsound. ", "in_rev-vdW-DF2": {"apart": {"W(OH)Cl4*": "W to 2 Si and 1 W; Cl to 1 Si (×3); O to 1 Si", "H*": "H to 1 Si", "H2O*": "O to 1 Si"}, "at_the_top": {"bonds_to_the_slab_Å": {"W1–Si(s)": [2.48], "W1–W(s)": [2.73], "Cl2–Si(s)": [2.37], "Cl3–Si(s)": [2.31], "O6–Si(s)": [1.98], "H8–Si(s)": [1.9]}, "own_bonds_Å": {"W1–Cl2": 2.46, "W1–Cl3": 2.5, "W1–Cl4": 2.32, "W1–Cl5": 2.47, "W1–O6": 2.27, "O6–H7": 1.01, "O6–H8": 1.17}, "bader_charge_e": -1.17, "bader_charges_e": {"W1": 1.39, "Cl2": -0.55, "Cl3": -0.63, "Cl4": -0.53, "Cl5": -0.57, "O6": -1.24, "H7": 0.6, "H8": 0.36}, "work_function_eV": {"clean": 4.63, "with_it": 5.25}, "d_band_centre_of_the_bonded_atoms_when_clean_eV": -0.31, "moment_of_the_cell_μB": 1.18, "largest_move_of_a_slab_atom_Å": 0.73, "wavenumbers_cm-1": "1099i 34 47 59 82 97 103 113 134 146 170 217 240 253 262 287 309 325 487 672 820 908 1332 3027"}}, "notes": ["WCl4* has no energy, as it relaxed to WCl2* + 2 Cl*.", "Past the top further bonds part, to give WCl2* + H2O* + 2 Cl*, so the path doesn't end at the equation's products, and any backward rate follows only from detailed balance."], "doubts": ["Some of these results are doubtful; see the notes after them."], "notes_on_the_results": {"doubts": ["W(OH)Cl4* moves an atom of the slab by 1.09 Å, so it doesn't simply lie on the face as that was cut."]}, "run_times": ["a search for a fragment's poses with the learned potential PET-MAD (91 atoms): 908 s on 16 vCPUs (AMD EPYC).", "a search for a step's saddles with the learned potential PET-MAD (92 atoms): 5,119 s on 16 vCPUs (AMD EPYC).", "rev-vdW-DF2 search for a saddle and its ends in our DFT code, with the learned potential PET-MAD choosing the steps, 2 runs (92 atoms): 950 to 13,884 s each on 16 vCPUs (AMD EPYC).", "rev-vdW-DF2 relaxation of a slab in our DFT code (84 atoms): 26 s on 16 vCPUs (AMD EPYC).", "rev-vdW-DF2 single point on a slab in our DFT code, with a search for lower electronic states, 3 runs (84 to 92 atoms): 15 to 393 s each on 16 vCPUs (AMD EPYC).", "r²SCAN+rVV10 single point on a slab in our DFT code, with a search for lower electronic states, 2 runs (84 to 92 atoms): 90 to 521 s each on 16 vCPUs (AMD EPYC).", "optB88-vdW single point on a slab in our DFT code, with a search for lower electronic states, 2 runs (84 to 92 atoms): 30 to 251 s each on 16 vCPUs (AMD EPYC).", "RPBE single point on a slab in our DFT code, with a search for lower electronic states, 2 runs (84 to 92 atoms): 39 to 214 s each on 16 vCPUs (AMD EPYC, Intel Xeon).", "searches for saddles and their ends with a learned potential, and not DFT (92 atoms): 32 s on one shared H100.", "rev-vdW-DF2 relaxation of a held top in our DFT code, with the learned potential PET-MAD choosing the steps (92 atoms): 193 s on 16 vCPUs (AMD EPYC).", "rev-vdW-DF2 force constants of an adsorbate by finite differences in our DFT code, 2 runs (92 atoms): 791 to 856 s each on 16 vCPUs (AMD EPYC)."]}